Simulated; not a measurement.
{"fragment": "CHCHCCHC", "formula": "C5H3", "face": "η₂-CuAl(001)", "about": "Part of a network of reactions for the thermal atomic layer deposition of CuAl on itself. The slab was cut from the crystal at rev-vdW-DF2's lattice (a = 12.064, b = 4.085, c = 6.914 Å), and is 11.3 Å thick, with its lowest 70% of atoms held and Al and Cu outermost. That cell is monoclinic, with β = 124.9°. In rev-vdW-DF2 it had the lowest surface energy of 43 endings of 6 low-index faces that aren't polar, each in its smallest cell, at chemical potentials midway between those of the film's equilibria with its two neighbouring solids. In rev-vdW-DF2's tests of this slab with Cl, CO and an adatom, a finer k-mesh than the energies' moved an energy of adsorption by up to 0.02 eV (1.6%), a wider cell (where the site was the same) by 0.01 eV (1.1%), and more held layers by 0.05 eV (3.6%), where the percentages are of those energies' mean size. The film is taken to be this form of the crystal, though it may grow in another, or be amorphous.", "method": "Plane-wave PAW DFT. rev-vdW-DF2 made the structures and vibrations, from starts that learned potentials proposed, and r²SCAN+rVV10, optB88-vdW and RPBE are single points on those structures. optB88-vdW is close kin to rev-vdW-DF2, so their agreement shows little, and RPBE has no dispersion, so it binds large fragments too weakly. A star marks what is adsorbed. Each fragment is alone in its cell on a clean face, where a film that grows is crowded and rough. Energies are electronic, with no zero-point energy unless they say so. The slab is Al60Cu55, with its lowest 80 atoms held, in a cell of 1.23 nm² by 27.5 Å, with a dipole correction. Its k-mesh is 2×2 shifted for structures and 3×3 shifted for energies, which are extrapolated from a Gaussian smearing of 0.2 eV. Each energy had a search for lower electronic states. rev-vdW-DF2's also tested for a magnet, and the other methods have spin only where it found one. Free molecules and solids were relaxed in rev-vdW-DF2 too, in cells and meshes of their own, and each method has one cutoff for them and the slab. Atoms count as bonded within 1.22 times the sum of their covalent radii plus 0.1 Å, and hollows of different stacking aren't told apart. Wavenumbers are with the slab held still, so by the reduced mass the stretch of a bond to one of its atoms is too low, by up to about half where that atom is much the lighter.", "search": "The learned potential PET-MAD relaxed 112 starts, which were made by docking it at random sites. It then tried 96 changes to the lowest. Another learned potential relaxed 144 more starts. DFT relaxed 5 of the proposed structures.", "known_errors": ["Against 9 binding energies of H, O and small molecules on Ru, Rh and Ir, derived from measurements, the mean absolute error was 0.33 eV (29% of the mean size) in rev-vdW-DF2, 0.49 (43%) in r²SCAN+rVV10, 0.33 (29%) in optB88-vdW and 0.29 (25%) in RPBE. In rev-vdW-DF2, all of them were too strong. RPBE's error is mostly that of NH₃ and two alkanes, which it binds too weakly or not at all. In rev-vdW-DF2, 7 differences between them of over 0.2 eV (0.61 on average) were 25% off, and 100% had the right sign. So rev-vdW-DF2 missed our pass mark (0.2 eV and 25%, with differences under 50% off and 85% right in sign). Trends between faces are barely tested. No measured case had a halogen, a precursor or a large ligand, or was on Mo or a compound.", "A random 75 early fragments were searched again, about three times as hard and from another seed. In rev-vdW-DF2 that found a state over 0.1 eV lower (3% of a mean formation energy) in 6 of them, by at most 0.8 eV. The larger ones among them had had about 50 to 65 starts on PET-MAD, where later ones have 112."], "first_starts_that_became_something_else_on_PET-MAD": {"cyclo[C(CHCH)CCH]*": 5, "CHCCCHC* + H*": 3, "cyclo[CCHCCHCH]*": 2, "CHCCHCHC*": 1, "others": 1}, "formation_energy_eV": {"reaction": "5 CH4(g) → CHCHCCHC* + 8.5 H2(g)", "rev-vdW-DF2": 6.94, "r²SCAN+rVV10": 7.77, "optB88-vdW": 6.78, "RPBE": 8.43, "range": "1.65 eV, 22% of their mean size (0.99 eV without RPBE)", "signs": "agree"}, "in_rev-vdW-DF2": {"bonded": "C to 2 Al and 1 Cu; C to 1 Al and 1 Cu (×2)", "bonds_to_the_slab_Å": {"C1–Al(s)": [1.98, 2.02], "C1–Cu(s)": [2.35], "C4–Al(s)": [2.05], "C4–Cu(s)": [2.07], "C7–Al(s)": [1.99], "C7–Cu(s)": [2.29]}, "own_bonds_Å": {"C1–C2": 1.42, "C2–H3": 1.11, "C2–C4": 1.4, "C4–C5": 1.44, "C5–H6": 1.1, "C5–C7": 1.39, "C7–H8": 1.1}, "bader_charge_e": -2.82, "bader_charges_e": {"C1": -1.39, "C2": -0.05, "H3": 0.03, "C4": -0.67, "C5": -0.04, "H6": 0.03, "C7": -0.76, "H8": 0.02}, "work_function_eV": {"clean": 4.09, "with_it": 3.95}, "d_band_centre_of_the_bonded_atoms_when_clean_eV": -3.6, "largest_move_of_a_slab_atom_Å": 0.45, "wavenumbers_cm-1": "147 162 213 248 277 301 396 456 496 589 655 756 859 917 1003 1110 1164 1202 1251 1387 1406 2918 2960 3035", "poses_and_their_eV_above_it_on_the_structures_mesh": [["C to 2 Al and 1 Cu; C to 1 Al and 1 Cu (×2)", 0.0], ["C to 2 Al and 1 Cu; C to 1 Al and 1 Cu; C to 1 Al", 0.03], ["C to 1 Al and 2 Cu; C to 1 Al (×2); C to 2 Al", 0.17], ["C to 2 Al and 2 Cu; C to 1 Al (×2); C to 2 Al", 0.19], ["C to 2 Al and 2 Cu; C to 1 Al (×2); C to 1 Al and 1 Cu", 0.3]], "structure_Å": "C1 0.00 0.00 0.97; C2 1.12 0.12 1.84; H3 1.05 -0.38 2.83; C4 2.31 0.77 1.50; C5 3.50 0.85 2.29; H6 3.49 0.43 3.31; C7 4.66 1.42 1.77; H8 5.54 1.47 2.43; Cu(s) 0.59 0.17 -1.29; Al(s) -0.78 1.67 0.14; Al(s) -0.62 -1.73 0.22; Al(s) 2.79 -0.23 -0.23; Cu(s) 1.94 2.07 -0.06; Cu(s) 5.30 0.06 0.04; Al(s) 4.45 2.52 0.14"}, "run_times": ["a search for a fragment's poses with the learned potential PET-MAD (123 atoms): 875 s on 16 vCPUs (AMD EPYC).", "relaxations with a learned potential, and not DFT (123 atoms): 57 s on one shared H100.", "rev-vdW-DF2 relaxation of a slab, 6 runs (115 to 123 atoms): 109 to 409 s each on 16 vCPUs (AMD EPYC, Intel Xeon).", "rev-vdW-DF2 single point on a slab, with a search for lower electronic states, 4 runs (115 to 123 atoms): 61 to 696 s each on 16 vCPUs (AMD EPYC, Intel Xeon).", "r²SCAN+rVV10 single point on a slab, with a search for lower electronic states, 2 runs (115 to 123 atoms): 164 to 171 s each on 16 vCPUs (AMD EPYC).", "optB88-vdW single point on a slab, with a search for lower electronic states, 2 runs (115 to 123 atoms): 143 to 266 s each on 16 vCPUs (Intel Xeon).", "RPBE single point on a slab, with a search for lower electronic states, 2 runs (115 to 123 atoms): 43 to 57 s each on 16 vCPUs (AMD EPYC).", "rev-vdW-DF2 force constants of an adsorbate by finite differences in the DFT code, 2 runs (123 atoms): 450 to 594 s each on 16 vCPUs (AMD EPYC, Intel Xeon)."]}